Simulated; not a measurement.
{"formula": "YNi2Sn2", "space_group": "I4/mmm", "property": "relaxed structure and formation energy", "method": {"name": "r²SCAN", "program": "dft", "known_error": "On alloys and other crystals with few anions or none in our tests, it missed measured formation enthalpies by 0.05 eV per atom and volumes by 1.5% on average. Its competing phases and elements may have used any of our builds. Put on one zero, their energies agreed within 0.13 meV per atom in nine of ten, but about one magnetic run in fifty ended in another state."}, "notes": ["A learned potential took the relaxation's first steps, and DFT finished it. No distortion of lower symmetry was looked for, except any that an order of spins or orbitals brings, so the crystal may be unstable against one.", "The values with spin–orbit coupling rest on a further run, with no atom moved. All the others leave it out.", "The hull is built from a list of measured and predicted phases of these elements, in the same method. Most of those were relaxed by a learned potential and then loosely by DFT, which in a few left the potential's cell as it was.", "In our tests the cohesive energies of 22 transition metals missed by 0.4 eV per atom on average, and a compound carries its elements' errors in proportion.", "The states at the Fermi level are averaged over about 0.1 eV.", "The formation energy is relative to hcp Y (ferromagnetic in r²SCAN, unlike the real metal; the moments lower that metal by about 40 meV per Y atom), ferromagnetic fcc Ni and grey Sn.", "r²SCAN puts grey tin, the reference for Sn, about 0.1 eV per atom too far below white tin, the metal (against the real difference in Mehl et al., arXiv:2010.07168). So a metal's formation energy can be about 0.1 eV too high for each Sn atom, as our fit to measured intermetallics also finds, with a wide scatter. That changes its energy above the hull only where elemental Sn is a competing phase."], "structure": {"cell": {"a": 4.339, "c": 10.383}, "sites": [["Y", "2a", 0, 0, 0], ["Ni", "4d", 0, 0.5, 0.25], ["Sn", "4e", 0, 0, 0.3648]], "relaxed_in": "r²SCAN", "before_relaxation": {"source": "a calculated one from the Open Quantum Materials Database", "space_group": "I4/mmm", "cell": {"a": 4.344, "c": 10.51}, "sites": [["Y", "2a", 0, 0, 0], ["Ni", "4d", 0, 0.5, 0.25], ["Sn", "4e", 0, 0, 0.3665]]}}, "values": {"formation_energy_eV_per_atom": -0.44, "energy_above_hull_meV_per_atom": 77, "cohesive_energy_eV_per_atom": 4.43, "band_gap_eV": 0.0, "states_at_fermi_level_per_eV_per_atom": 0.63, "unenhanced_sommerfeld_coefficient_mJ_per_K2_per_mol_of_atoms": 1.49, "density_g_per_cm3": 7.54, "volume_Å3_per_atom": 19.55, "magnetic_order": "none", "formation_energy_with_spin_orbit_eV_per_atom": -0.44, "band_gap_with_spin_orbit_eV": 0.0, "states_at_fermi_level_with_spin_orbit_per_eV_per_atom": 0.63, "dimensions_of_bonding": 3, "is_polar": false, "nearest_neighbours_Å": {"Ni–Sn": 2.48, "Y–Sn": 3.37}, "neighbours": {"Y": "8 Sn at 3.37 Å and 8 Ni at 3.38 Å [2 more Sn at 3.79 Å]", "Ni": "4 Sn at 2.48 Å, 4 Ni at 3.07 Å and 4 Y at 3.38 Å", "Sn": "4 Ni at 2.48 Å, 1 Sn at 2.81 Å and 4 Y at 3.37 Å [1 more Y at 3.79 Å]"}, "lowest_mixture_of_other_formulas": [{"formula": "YNiSn", "space_group": "Pnma", "share_of_atoms": 0.5, "formation_energy_eV_per_atom": -0.708, "structure_is_from": "the Materials Project"}, {"formula": "Ni6Sn5", "space_group": "C2/c", "share_of_atoms": 0.367, "formation_energy_eV_per_atom": -0.226, "structure_is_from": "our own calculations"}, {"formula": "YNiSn2", "space_group": "Pnma", "share_of_atoms": 0.133, "formation_energy_eV_per_atom": -0.6, "structure_is_from": "the Materials Project"}], "energy_above_that_mixture_meV_per_atom": 77}, "notes_on_the_results": {"notes": ["Another structure of this formula, one built by analogy in space group P4/nmm, lies 63 meV per atom below the crystal. That structure has a formation energy of −0.503 eV per atom and 19.1 Å³ per atom, and is listed with 10 atoms in its primitive cell. On its own mesh of k-points, that structure's gap is zero in r²SCAN.", "The relaxed crystal is itself among the listed phases, one built by analogy.", "No lower state came from starting with parallel or opposed spins. The first, coarse run had moments, which died in the relaxation."]}, "run_times": {"relaxation_and_ground_state": ["The learned potential PET-OMat, first guess at the structure, which DFT may not use (5 atoms): 8 s on 4 vCPUs (Intel Xeon).", "r²SCAN single point, 13 runs: from 7 s (5 atoms, 400 k-points, light settings) to 37 s (10 atoms, 216 k-points, spin-polarised, light settings) on 4 vCPUs (Intel Xeon), summing to 3.8 min.", "r²SCAN relaxation, 3 runs (5 atoms, 5 steps): from 19 s to 27 s (both of those: 400 k-points, spin-polarised) on 4 vCPUs (Intel Xeon), summing to 70 s.", "r²SCAN single point with band energies (5 atoms, 512 k-points, bands at 199 k-points): 18 s on 4 vCPUs (Intel Xeon).", "r²SCAN single point with density of states (5 atoms, 243 k-points, 1,944-point k-mesh for the density of states): 11 s on 4 vCPUs (Intel Xeon).", "r²SCAN+SOC single point with density of states (5 atoms, 243 k-points, 1,944-point k-mesh for the density of states): 17 s on 16 vCPUs (Intel Xeon).", "Together these used 27 vCPU-minutes."]}}